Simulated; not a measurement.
{"formula": "TlLu2F7", "space_group": "Cmmm", "property": "refractive index and optical absorption", "method": {"name": "r²SCAN by independent particles, moved to HSE06's gap, without excitons, local fields, phonons or spin–orbit coupling", "program": "dft", "known_error": "In our tests on 54 crystals with direct gaps over 1.2 eV, it missed the refractive index measured below the gap by 3% on average, while Abbe numbers were about a quarter too high, and absorption near the edge was often only half the measured."}, "notes": ["If p, d or f levels of Tl form a band edge, spin–orbit coupling mixes them, which can shrink the spread between polarisations.", "r²SCAN puts lutetium's filled 4f level too high, so it may form the valence top here or mix into it, where a real crystal's doesn't.", "The onsets share the error of HSE06's gap. In our tests on ten halides of Tl or Pb, HSE06 without spin–orbit coupling missed the measured gap by 0.3 eV on average, either way.", "In our tests on five halides of Tl or Pb, HSE06's gap with the coupling was 0.4 to 1.0 eV narrower than the measured one.", "Coordinates of k are in the reciprocal axes of the conventional cell.", "The remaining notes are on the crystal's structure and ground state.", "Without spin–orbit coupling, the gap in r²SCAN of a halide of Tl or Pb is typically about 10% too narrow.", "With spin–orbit coupling a gap in r²SCAN is usually too narrow, so it needn't be nearer the real one than the gap without."], "caution": "Some of these results are doubtful; see the notes after them.", "values": {"refractive_index_at_long_wavelengths": 1.59, "electronic_permittivity": 2.53, "refractive_index_at_589_nm": 1.61, "refractive_index_at_589_nm_by_polarisation": {"along a": 1.6, "along b": 1.61, "along c": 1.61}, "birefringence_at_long_wavelengths": 0.008, "birefringence_at_589_nm": 0.008, "abbe_number": 58, "onset_of_direct_absorption_at_1_per_μm_eV": 6.83, "onset_above_band_gap_eV": 0.31, "onset_of_direct_absorption_at_10_per_μm_eV": 7.12, "direct_absorption_at_589_nm_per_μm": 0, "efficiency_of_an_ideal_solar_cell_0.5_μm_thick_by_direct_absorption_percent": 0.0}, "structure": {"cell": {"a": 6.876, "b": 11.133, "c": 4.27}, "sites": [["Tl", "2a", 0, 0, 0], ["Lu", "4j", 0, 0.3071, 0.5], ["F", "2c", 0.5, 0, 0.5], ["F", "4i", 0, 0.2955, 0], ["F", "8q", 0.1891, 0.1452, 0.5]], "relaxed_in": "r²SCAN", "starting_structure": "a calculated one, made by putting other elements into a structure from the Materials Project or the Crystallography Open Database and relaxing it with the learned potential PET-OMat"}, "ground_state": {"method": "r²SCAN", "program": "dft", "energy_above_hull_meV_per_atom": 21, "magnetic_order": "none"}, "notes_on_the_results": {"notes": ["Every transition is moved up by 1.07 eV, which makes the least direct gap 6.83 eV, as in HSE06. The band gap in HSE06 is 6.52 eV, and without phonons nothing is absorbed between the two.", "The transition across r²SCAN's least direct gap, at the zone-boundary point k = (0.5, 0.5, 0), is allowed: its Kane energy 2|p|²/m is 1.42 eV, as a mean over polarisations (2.8 along a, 1.4 along b and 0.00 along c).", "Some polarisation reaches 1 per μm at 6.83 eV, and at 7.10 eV all of them do, a spread of 0.27 eV. By axis, it is first reached at 6.83 eV along a, 6.83 eV along b and 7.10 eV along c.", "Up to 14 eV, the mean ε₂, smoothed by 0.1 eV, has peaks of 2.6 at 8.3 eV, 2.6 at 10.0 eV, 2.5 at 11.9 eV and 2.0 at 13.0 eV.", "Spin–orbit coupling, which is left out, narrows the least direct gap by 0.27 eV, and may move the onsets by as much."]}, "run_times": {"this_property": ["HSE06 single point with band energies (10 atoms, 45 k-points, bands at 6 k-points): 19 s on 16 vCPUs (Intel Xeon).", "r²SCAN single point with independent-particle optics (10 atoms, 120 k-points, 60-point k-mesh for the optics, 103 bands, k·p interpolation between the k-points): 41 s on 4 vCPUs (Intel Xeon).", "r²SCAN single point with independent-particle optics (10 atoms, 120 k-points, 1 k-point for the optics, 33 empty bands): 21 s on 4 vCPUs (Intel Xeon).", "Together these used 9.2 vCPU-minutes."]}}